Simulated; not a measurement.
{"formula": "PtBe12", "space_group": "I4/mmm", "property": "electric field gradients and quadrupole couplings", "method": {"name": "r²SCAN", "program": "dft", "known_error": "These runs use's own PAW data, which differ from the ground state's."}, "notes": ["The gradients are for atoms at rest. Vzz is the tensor's principal value of largest size. A coupling is the size of eQVzz/h, for the isotope's tabulated quadrupole moment Q (Stone, IAEA, INDC(NDS)-0833, 2021). A site's number counts its element's sites in the structure's order.", "Spin–orbit coupling is left out, which can move the gradients at and beside Pt. In our tests it moved some heavy elements' by next to nothing, and Bi's in Bi₂Se₃ by over half.", "We haven't compared a gradient at Pt with measurement, so the known error doesn't cover it."], "structure": {"cell": {"a": 7.23, "c": 4.178}, "sites": [["Pt", "2a", 0, 0, 0], ["Be", "8f", 0.25, 0.25, 0.25], ["Be", "8i", 0.3489, 0, 0], ["Be", "8j", 0.2759, 0.5, 0]], "relaxed_in": "r²SCAN", "starting_structure": "a calculated one from the Materials Project"}, "values": {"sites": {"Pt": {"Vzz_1e21_V_per_m2": 4.77, "asymmetry": 0.0, "Vzz_axis": "along c"}, "Be1": {"Vzz_1e21_V_per_m2": 0.48, "asymmetry": 0.05, "isotope": "9Be", "quadrupole_coupling_size_MHz": 0.617, "highest_NQR_line_MHz": 0.308}, "Be2": {"Vzz_1e21_V_per_m2": -0.17, "asymmetry": 0.05, "isotope": "9Be", "quadrupole_coupling_size_MHz": 0.214, "highest_NQR_line_MHz": 0.107}, "Be3": {"Vzz_1e21_V_per_m2": -0.33, "asymmetry": 0.57, "isotope": "9Be", "quadrupole_coupling_size_MHz": 0.418, "highest_NQR_line_MHz": 0.22}}}, "ground_state": {"method": "r²SCAN", "program": "dft", "energy_above_hull_meV_per_atom": 130, "magnetic_order": "none"}, "notes_on_the_results": {"notes": ["By Löwdin's projections in the DFT code, Pt's d orbitals hold 8.72 electrons, and dxy + dx²−y² − (dxz + dyz)/2 − dz² is 0.00, with z along the axis of Vzz. These counts move charge from anions to cations, so they compare only between sites with like neighbours, and to about 0.03 electron. A positive imbalance makes Vzz more positive, but uneven p orbitals, which aren't counted, often outweigh it.", "The gradient at Pt is what is left of large parts that cancel.", "At Be1, Be2 and Be3, a coarser mesh of k-points may change the gradient by up to a quarter, or by 0.04 × 10²¹ V/m² where it is small."]}, "run_times": {"this_property": ["r²SCAN single point with electric field gradients (13 atoms, 2,048 k-points): 13 s on 4 vCPUs (Intel Xeon).", "r²SCAN single point with electric field gradients on a coarser k-mesh as a check (13 atoms, 864 k-points): 13 s on 4 vCPUs (Intel Xeon).", "r²SCAN single point (13 atoms, 864 k-points): 11 s on 4 vCPUs (AMD EPYC).", "Together these used 2.5 vCPU-minutes."]}}